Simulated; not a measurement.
{"formula": "Sc3Pd2Ge4", "space_group": "C2/m", "property": "electric field gradients and quadrupole couplings", "method": {"name": "r²SCAN", "program": "our DFT code", "known_error": "In our tests on 74 crystals, 83 quadrupole couplings of various elements lay typically 10% from the measured ones, and within 25% four times in five, though small ones can be far off."}, "notes": ["The gradients are for atoms at rest. Vzz is the tensor's principal value of largest size. A coupling is the size of eQVzz/h, for the isotope's tabulated quadrupole moment Q (Stone, IAEA, INDC(NDS)-0833, 2021). A site's number counts its element's sites in the structure's order.", "The gradient at Pd is what is left of large parts that cancel. In our repeats of gradients over 0.3 × 10²¹ V/m² that passed our other checks, our DFT code's and VASP's sizes differed by over a quarter at 3 of 36 sites of Pd and 12 of 55 of Pt."], "caution": "Some of these results are doubtful; see the notes after them.", "values": {"sites": {"Sc1": {"Vzz_1e21_V_per_m2": 0.98, "asymmetry": 0.86, "Vzz_axis": "at 52° to its shortest bond (to Ge)", "isotope": "45Sc", "quadrupole_coupling_size_MHz": 5.24, "highest_NQR_line_MHz": 1.03}, "Sc2": {"Vzz_1e21_V_per_m2": -0.75, "asymmetry": 0.47, "Vzz_axis": "along c (towards a neighbouring Pd)", "isotope": "45Sc", "quadrupole_coupling_size_MHz": 4.0, "highest_NQR_line_MHz": 0.837}, "Pd": {"Vzz_1e21_V_per_m2": 1.63, "asymmetry": 0.76, "isotope": "105Pd", "quadrupole_coupling_size_MHz": 26.0, "highest_NQR_line_MHz": 7.16}, "Ge1": {"Vzz_1e21_V_per_m2": 7.59, "asymmetry": 0.98, "isotope": "73Ge", "quadrupole_coupling_size_MHz": 36.0, "highest_NQR_line_MHz": 5.5}, "Ge2": {"Vzz_1e21_V_per_m2": -13.3, "asymmetry": 0.19, "isotope": "73Ge", "quadrupole_coupling_size_MHz": 62.9, "highest_NQR_line_MHz": 10.4}}}, "structure": {"cell": {"a": 10.539, "b": 4.082, "c": 7.94, "beta": 109.44}, "sites": [["Sc", "2a", 0, 0, 0], ["Sc", "4i", 0.372, 0, 0.3076], ["Pd", "4i", 0.3091, 0, 0.6368], ["Ge", "4i", 0.0676, 0, 0.3924], ["Ge", "4i", 0.2965, 0, 0.9402]], "relaxed_in": "r²SCAN", "starting_structure": "a calculated one from the Alexandria database"}, "ground_state": {"method": "r²SCAN", "program": "our DFT code", "energy_above_hull_meV_per_atom": 53, "magnetic_order": "none"}, "notes_on_the_results": {"notes": ["At Pd, Ge1 and Ge2, a coarser mesh of k-points may change the gradient by up to a quarter, or by 0.04 × 10²¹ V/m² where it is small.", "Where the asymmetry is near 1, Vzz's sign and axis say little."]}, "run_times": {"this_property": ["Our DFT code, r²SCAN single point with electric field gradients, 2 runs (9 atoms): 25 s (1,280 k-points) and 50 s (2,800 k-points) on 16 vCPUs (AMD EPYC)."]}}